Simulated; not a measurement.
{"formula": "AgCuScSe3", "space_group": "Cmcm", "property": "relaxed structure and formation energy", "method": {"name": "r²SCAN+rVV10", "program": "dft"}, "notes": ["The hull is built from a list of measured and predicted phases of these elements, in the same method. Most of those were relaxed by a learned potential and then loosely by DFT, which in a few left the potential's cell as it was.", "In our tests the cohesive energies of 22 transition metals missed by 0.4 eV per atom on average, and a compound carries its elements' errors in proportion.", "The states at the Fermi level are averaged over about 0.1 eV.", "A label such as Se1 counts that element's sites, in the structure's order.", "The formation energy is relative to fcc Ag, fcc Cu, hcp Sc (ferromagnetic in r²SCAN+rVV10, unlike the real metal; the moments lower that metal by about 40 meV per Sc atom) and trigonal Se.", "Our list of phases has no other structure of this formula, so none was compared."], "structure": {"cell": {"a": 3.737, "b": 12.91, "c": 10.078}, "sites": [["Ag", "4c", 0, 0.218, 0.25], ["Cu", "4c", 0, 0.5268, 0.25], ["Sc", "4a", 0, 0, 0], ["Se", "4c", 0, 0.907, 0.25], ["Se", "8f", 0, 0.3592, 0.5626]], "relaxed_in": "r²SCAN+rVV10", "before_relaxation": {"source": "a calculated one from the Open Quantum Materials Database", "space_group": "Cmcm", "cell": {"a": 3.802, "b": 13.193, "c": 10.047}, "sites": [["Ag", "4c", 0, 0.2016, 0.25], ["Cu", "4c", 0, 0.5241, 0.25], ["Sc", "4a", 0, 0, 0], ["Se", "4c", 0, 0.9066, 0.25], ["Se", "8f", 0, 0.3599, 0.5595]]}}, "values": {"formation_energy_eV_per_atom": -0.823, "energy_above_hull_meV_per_atom": 97, "cohesive_energy_eV_per_atom": 4.09, "band_gap_eV": 0.0, "states_at_fermi_level_per_eV_per_atom": 0.54, "unenhanced_sommerfeld_coefficient_mJ_per_K2_per_mol_of_atoms": 1.27, "density_g_per_cm3": 6.19, "volume_Å3_per_atom": 20.26, "magnetic_order": "none", "dimensions_of_bonding": 3, "is_polar": false, "nearest_neighbours_Å": {"Cu–Se": 2.39, "Sc–Se": 2.68, "Ag–Se": 2.84}, "neighbours": {"Ag": "6 Se (4 at 2.84 and 2 at 3.07 Å) and 2 Cu at 3.10 Å [AgSe₆ trigonal prism; 2 more Se at 3.64 Å]", "Cu": "4 Se (2 at 2.39 and 2 at 2.43 Å), 2 Ag at 3.10 Å and 4 Sc at 3.16 Å [CuSe₄ tetrahedron, angles 101 to 113°]", "Sc": "6 Se (4 at 2.68 and 2 at 2.79 Å) and 4 Cu at 3.16 Å [ScSe₆ octahedron, angles 85 to 95°]", "Se1": "2 Cu at 2.43 Å (101° apart), 2 Sc at 2.79 Å and 2 Ag at 3.07 Å", "Se2": "1 Cu at 2.39 Å, 2 Sc at 2.68 Å and 2 Ag at 2.84 Å"}, "shortest_distances_of_other_pairs_Å": {"Ag–Ag": 3.74, "Cu–Cu": 3.74, "Sc–Sc": 3.74, "Ag–Sc": 3.78}, "lowest_mixture_of_other_formulas": [{"formula": "AgScSe2", "space_group": "P-3m1", "share_of_atoms": 0.667, "formation_energy_eV_per_atom": -1.285, "structure_is_from": "the Materials Project"}, {"formula": "CuSe", "space_group": "P-3m1", "share_of_atoms": 0.333, "formation_energy_eV_per_atom": -0.189, "structure_is_from": "our own calculations"}], "energy_above_that_mixture_meV_per_atom": 97}, "notes_on_the_results": {"notes": ["DFT reaches this structure both by itself and after a learned potential has taken the relaxation's first steps. No distortion of lower symmetry was looked for, except any that an order of spins or orbitals brings, so the crystal may be unstable against one.", "Through its 6 Se, Ag shares faces with 2 Ag, edges with 3 Cu and 2 Sc, and corners with 2 Cu and 8 Sc. Through its 4 Se, Cu shares edges with 3 Ag and 4 Sc, and corners with 2 Ag and 2 Cu (Cu–Se–Cu 101°). Through its 6 Se, Sc shares edges with 2 Ag, 4 Cu and 2 Sc, and corners with 8 Ag and 2 Sc (Sc–Se–Sc 129°).", "No lower state came from starting with parallel or opposed spins."], "on_the_method": {"known_error": "On compounds with a large volume per atom in our tests, it missed measured formation enthalpies by 0.06 eV per atom and volumes by 1.7% on average. Its competing phases and elements may have used any of our builds. Put on one zero, their energies agreed within 0.13 meV per atom in nine of ten, but about one magnetic run in fifty ended in another state."}}, "run_times": {"relaxation_and_ground_state": ["The learned potential PET-MAD, first guess at the structure, which DFT may not use (12 atoms): 12 s on 4 vCPUs (Intel Xeon).", "r²SCAN+rVV10 single point, 3 runs (12 atoms): from 16 s to 26 s (both of those: 48 k-points, spin-polarised) on 4 vCPUs (Intel Xeon), summing to 63 s.", "r²SCAN+rVV10 single point, 9 runs: from 7 s (12 atoms, 144 k-points, spin-polarised, light settings) to 38 s (24 atoms, 72 k-points, spin-polarised, light settings) on 16 vCPUs, summing to 2.8 min.", "r²SCAN+rVV10 relaxation, 3 runs (12 atoms): from 7 s (81 k-points, 5 steps) to 23 s (80 k-points, 5 steps) on 16 vCPUs, summing to 45 s.", "r²SCAN+rVV10 single point with band energies (12 atoms, 180 k-points, bands at 168 k-points): 13 s on 16 vCPUs (Intel Xeon).", "Together these used 64 vCPU-minutes."]}}